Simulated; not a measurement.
{"formula": "CsTi3Bi5", "space_group": "P6/mmm", "property": "relaxed structure and ground state", "method": {"name": "r²SCAN+D3", "program": "dft", "in_general": "The crystal is relaxed with density functional theory in a plane-wave PAW code, using r²SCAN+D3, with spin. That is r²SCAN, a meta-GGA functional, with the D3(BJ) correction for dispersion forces. DFT starts from a learned potential's guess (PET-MAD or PET-OMat) where that lies near the starting structure, and from the starting structure too where the guess goes far. A few collinear magnetic orders are tried wherever a moment survives, and the relaxation keeps the starting symmetry unless such an order lowers it. All this is at 0 K, for perfectly ordered crystals, without zero-point energy, spin–orbit coupling or a Hubbard U. D3 adds an attraction between pairs of atoms, whose strength goes by their elements and their numbers of neighbours. It is used with Becke–Johnson damping and without its three-body term. D4 has one, but its pair terms differ too, since they depend on charges and have other fitted numbers. In the binding between layers, chains or molecules, that difference outweighed the triples in about half of 38 crystals that we compared. For some elements the pairs' strength can change abruptly with the number of neighbours, which put steps of up to 75 meV per atom in the energies of their measured crystals as we scaled the cells. Such steps turned up with Cr, Mn, Fe, Co, Ni, Ge, Mo, Tc, Ru, Pd, In, Sn, W, Re, Tl and Pb, though seldom with some of them."}, "structure": {"cell": {"a": 5.773, "c": 9.394}, "sites": [["Cs", "1a", 0, 0, 0], ["Ti", "3g", 0.5, 0, 0.5], ["Bi", "1b", 0, 0, 0.5], ["Bi", "4h", "1/3", "2/3", 0.2419]], "relaxed_in": "r²SCAN+D3", "starting_structure": "a calculated one from the Open Quantum Materials Database", "before_relaxation": {"space_group": "P6/mmm", "cell": {"a": 5.799, "c": 9.372}, "sites": [["Cs", "1a", 0, 0, 0], ["Ti", "3g", 0.5, 0, 0.5], ["Bi", "1b", 0, 0, 0.5], ["Bi", "4h", "1/3", "2/3", 0.2387]]}}, "values": {"volume_Å3_per_atom": 30.12, "density_g_per_cm3": 8.09, "formation_energy_eV_per_atom": -0.375, "band_gap_eV": 0.0, "magnetic_order": "none"}, "notes_on_the_results": {"notes": ["Relaxed CsTi₃Bi₅: space group P6/mmm, 9 atoms in the primitive cell, 30.12 Å³ per atom, 8.09 g/cm³", "Neighbours: Cs has 14 Bi (12 at 4.03 and 2 at 4.70 Å). Ti has 4 Ti at 2.89 Å and 6 Bi (2 at 2.89 and 4 at 2.94 Å). Bi1 has 6 Ti at 2.89 Å, 12 Bi at 4.12 Å and 2 Cs at 4.70 Å. Bi2 has 3 Ti at 2.94 Å, 3 Bi at 3.33 Å and 3 Cs at 4.03 Å.", "Formation energy: −0.375 eV per atom, from bcc Cs (space group Im-3m), ω-Ti (space group P6/mmm; r²SCAN+D3 puts this form 22 meV per atom lower than hcp Ti) and rhombohedral Bi (space group R-3m).", "Magnetism: no moments. No lower state came from starting with parallel or opposed spins.", "Band gap (r²SCAN+D3): none, so it is a metal. The density of states at the Fermi level, averaged over about 0.1 eV, is 0.51 per eV per atom."]}, "run_times": {"this_calculation": ["The learned potential PET-MAD, first guess at the structure, which DFT may not use (9 atoms): 19 s on 4 vCPUs (AMD EPYC).", "r²SCAN+D3 single point, 8 runs: from 17 s (9 atoms, 144 k-points, light settings) to 55 s (18 atoms, 72 k-points, spin-polarised, light settings) on 4 vCPUs (Intel Xeon), summing to 4.4 min.", "r²SCAN+D3 single point, 2 runs (18 atoms, 72 k-points, spin-polarised, light settings): 21 to 25 s each on 16 vCPUs (Intel Xeon).", "r²SCAN+D3 relaxation (9 atoms, 196 k-points, 5 steps): 10 s on 16 vCPUs (Intel Xeon).", "r²SCAN+D3 single point with band energies (9 atoms, 245 k-points, bands at 90 k-points): 6 s on 16 vCPUs (AMD EPYC).", "s-dftd3, D3 dispersion energies at several volumes (9 atoms): 1 s on 4 vCPUs (Intel Xeon).", "Together these used 36 vCPU-minutes."]}}